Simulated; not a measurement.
{"formula": "BaAu9Sb2", "space_group": "R-3m", "property": "Mössbauer parameters", "of": {"nucleus": "197Au"}, "method": {"name": "r²SCAN", "program": "dft", "known_error": "Those of linear gold(I) were 11 to 38% too small, and those of square-planar gold(III) up to 1.9 mm/s off, most of all where the measured one is near zero."}, "notes": ["Spin–orbit coupling is left out, which can move the gradients at and beside Au and Sb. In our tests it moved some heavy elements' by next to nothing, and Bi's in Bi₂Se₃ by over half."], "caution": "The crystal's structure or ground state is in some doubt; see the notes after the results.", "values": {"sites": {"Au1": {"isomer_shift_mm_per_s": null, "quadrupole_splitting_mm_per_s": -2.26, "Vzz_1e21_V_per_m2": -21.3, "asymmetry": 0, "Vzz_axis": "along c"}, "Au2": {"isomer_shift_mm_per_s": null, "quadrupole_splitting_mm_per_s": -1.52, "Vzz_1e21_V_per_m2": -14.4, "asymmetry": 0, "Vzz_axis": "along c"}, "Au3": {"isomer_shift_mm_per_s": null, "quadrupole_splitting_mm_per_s": 2.4, "Vzz_1e21_V_per_m2": 22.6, "asymmetry": 0.09, "Vzz_axis": "at right angles to c"}}}, "structure": {"cell": {"a": 6.046, "c": 26.605}, "sites": [["Ba", "3a", 0, 0, 0], ["Au", "3b", 0, 0, 0.5], ["Au", "6c", 0, 0, 0.3306], ["Au", "18h", 0.1752, 0.8248, 0.2523], ["Sb", "6c", 0, 0, 0.1784]], "relaxed_in": "r²SCAN", "starting_structure": "a calculated one from the Alexandria database"}, "ground_state": {"method": "r²SCAN", "program": "dft", "energy_above_hull_meV_per_atom": 91, "magnetic_order": "none"}, "notes_on_the_results": {"notes": ["The parameters are for atoms at rest. Velocities are for the γ ray of 77.3 keV. The splitting has the sign of eQVzz, for the ground level's tabulated quadrupole moment Q of +547 mb (Stone, IAEA, INDC(NDS)-0833, 2021). A site's number counts its element's sites in the structure's order.", "At Au1 the isomer shift comes out as +0.10 mm/s.", "At Au2 the isomer shift comes out as +2.27 mm/s.", "At Au3 the isomer shift comes out as +1.98 mm/s.", "By Löwdin's projections in the DFT code, Au1's d orbitals hold 9.76 electrons, and dxy + dx²−y² − (dxz + dyz)/2 − dz² is +0.03, with z along the axis of Vzz; Au2's d orbitals hold 9.72 electrons, and dxy + dx²−y² − (dxz + dyz)/2 − dz² is +0.06, with z along the axis of Vzz; Au3's d orbitals hold 9.72 electrons, and dxy + dx²−y² − (dxz + dyz)/2 − dz² is −0.08, with z along the axis of Vzz. These counts move charge from anions to cations, so they compare only between sites with like neighbours, and to about 0.03 electron. A positive imbalance makes Vzz more positive, but uneven p orbitals, which aren't counted, often outweigh it.", "The isomer shift is against a source in Pt, from the density at the nucleus by a straight line that is fitted to the measured shifts of 12 sites. It misses those by nearly a fifth of their range, so the shift isn't given as a value.", "The remaining notes are on the crystal's structure and ground state.", "The crystal's relaxation moved far from the starting structure."]}, "run_times": {"this_property": ["r²SCAN single point with electric field gradients (12 atoms, 864 k-points): 92 s on 4 vCPUs (Intel Xeon).", "r²SCAN single point with electric field gradients on a coarser k-mesh as a check (12 atoms, 320 k-points): 17 s on 4 vCPUs (Intel Xeon).", "r²SCAN single point (12 atoms, 392 k-points): 65 s on 4 vCPUs (Intel Xeon).", "Together these used 12 vCPU-minutes."]}}